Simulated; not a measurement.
{"formula": "WFeIr2", "space_group": "Pmmm", "property": "electric field gradients and quadrupole couplings", "method": {"name": "r²SCAN", "program": "dft", "known_error": "These runs use the DFT code's usual PAW data, as the ground state did."}, "notes": ["The gradients are for atoms at rest. Vzz is the tensor's principal value of largest size. A coupling is the size of eQVzz/h, for the isotope's tabulated quadrupole moment Q (Stone, IAEA, INDC(NDS)-0833, 2021).", "Spin–orbit coupling is left out, which can move the gradients at and beside W and Ir. In our tests it moved some heavy elements' by next to nothing, and Bi's in Bi₂Se₃ by over half.", "We haven't compared a gradient at W with measurement, so the known error doesn't cover it.", "The gradients are those of the magnetic state, whose order, uneven filling of the orbitals or slight distortion can give a site a gradient or an asymmetry that the structure's symmetry forbids. Where it makes a site's atoms differ, the largest is given. An NQR line leaves out the hyperfine field of that order, which would split it.", "The remaining notes are on the crystal's structure and ground state.", "r²SCAN puts the magnetic metals Cr, Fe and Co too low in energy beside many of their compounds, so one that has been made can seem unstable, most of all where that element is among its competing phases.", "r²SCAN can give a metal moments that are too large, or that the real one lacks, and can choose the wrong order."], "caution": "Some of these results are doubtful; see the notes after them.", "structure": {"cell": {"a": 2.753, "b": 3.744, "c": 5.473}, "sites": [["W", "1a", 0, 0, 0], ["Fe", "1c", 0, 0, 0.5], ["Ir", "2t", 0.5, 0.5, 0.2568]], "relaxed_in": "r²SCAN", "starting_structure": "a calculated one from the Alexandria database"}, "values": {"sites": {"W": {"Vzz_1e21_V_per_m2": -8.29, "asymmetry": 0.81}, "Fe": {"Vzz_1e21_V_per_m2": -2.92, "asymmetry": 0.88}, "Ir": {"Vzz_1e21_V_per_m2": 6.78, "asymmetry": 0.29, "Vzz_axis": "along b", "isotope": "191Ir", "quadrupole_coupling_size_MHz": 134, "highest_NQR_line_MHz": 67.8}}}, "ground_state": {"method": "r²SCAN", "program": "dft", "energy_above_hull_meV_per_atom": 55, "magnetic_order": "ferromagnetic"}, "notes_on_the_results": {"notes": ["By Löwdin's projections in the DFT code, Ir's d orbitals hold 7.96 electrons, and dxy + dx²−y² − (dxz + dyz)/2 − dz² is −0.02, with z along the axis of Vzz. These counts move charge from anions to cations, so they compare only between sites with like neighbours, and to about 0.03 electron. A positive imbalance makes Vzz more positive, but uneven p orbitals, which aren't counted, often outweigh it.", "The gradient at Ir is less sure than the known error says.", "At W and Fe, a coarser mesh of k-points may change the gradient by up to a quarter, or by 0.04 × 10²¹ V/m² where it is small.", "Where the asymmetry is near 1, Vzz's sign and axis say little."]}, "run_times": {"this_property": ["r²SCAN single point with electric field gradients (4 atoms, 17,640 k-points, spin-polarised): 64 s on 16 vCPUs (Intel Xeon).", "r²SCAN single point with electric field gradients on a coarser k-mesh as a check (4 atoms, 6,930 k-points, spin-polarised): 50 s on 16 vCPUs (Intel Xeon).", "r²SCAN single point (4 atoms, 3,744 k-points, spin-polarised): 44 s on 16 vCPUs (Intel Xeon).", "Together these used 42 vCPU-minutes."]}}